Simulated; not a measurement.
{"formula": "CuSnAsSe3", "space_group": "P2_1/m", "property": "refractive index and optical absorption", "method": {"name": "r²SCAN by independent particles, moved to HSE06's gap, without excitons, local fields, phonons or spin–orbit coupling", "program": "dft", "known_error": "In our tests on 54 crystals with direct gaps over 1.2 eV, it missed the refractive index measured below the gap by 3% on average, while Abbe numbers were about a quarter too high, and absorption near the edge was often only half the measured."}, "notes": ["Local fields would lower the index and the absorption most for light polarised perpendicular to its layers. In our tests on four layered semiconductors, that index less the one within the layers was 0.2 to 0.6 too high, so a large birefringence may be half the real one, and a small one many times too small or of the wrong sign.", "The onsets share the error of HSE06's gap. In our tests on 80 compounds of Cu or Ag, HSE06 missed the measured gap by 0.35 eV on average, and was usually too narrow.", "Coordinates of k are in the reciprocal axes of the conventional cell.", "The remaining notes are on the crystal's structure and ground state.", "r²SCAN puts Cu's and Ag's filled d levels too high, so such a compound's gap is typically 0.6 to 1.1 eV too narrow, and can close."], "values": {"refractive_index_at_long_wavelengths": 4.47, "electronic_permittivity": 20.0, "refractive_index_at_589_nm": 4.98, "refractive_index_at_589_nm_by_polarisation": {"at 22° from a": 4.49, "at 11° from c": 4.22, "along b": 6.06}, "birefringence_at_long_wavelengths": 1.076, "birefringence_at_589_nm": 1.843, "abbe_number": null, "onset_of_direct_absorption_at_1_per_μm_eV": 0.84, "onset_above_band_gap_eV": 0.07, "onset_of_direct_absorption_at_10_per_μm_eV": 1.38, "direct_absorption_at_589_nm_per_μm": 69, "efficiency_of_an_ideal_solar_cell_0.5_μm_thick_by_direct_absorption_percent": 23.4}, "structure": {"cell": {"a": 8.428, "b": 3.877, "c": 8.925, "beta": 100.17}, "sites": [["Cu", "2e", 0.0647, 0.25, 0.0863], ["Sn", "2e", 0.1861, 0.25, 0.7678], ["As", "2e", 0.6726, 0.25, 0.619], ["Se", "2e", 0.1211, 0.25, 0.3634], ["Se", "2e", 0.5842, 0.25, 0.3453], ["Se", "2e", 0.769, 0.25, 0.9921]], "relaxed_in": "r²SCAN", "starting_structure": "a calculated one from the Alexandria database"}, "ground_state": {"method": "r²SCAN", "program": "dft", "energy_above_hull_meV_per_atom": 125, "magnetic_order": "none"}, "notes_on_the_results": {"notes": ["Every transition is moved up by 0.24 eV, which makes the least direct gap 0.84 eV, as in HSE06. The band gap in HSE06 is 0.77 eV, and without phonons nothing is absorbed between the two.", "The transition across r²SCAN's least direct gap, at a point near k = (0.14, 0.02, −0.4), is weak: its Kane energy 2|p|²/m is 0.66 eV, as a mean over polarisations. The first transition at that point whose mean Kane energy is 1 eV or more lies 0.71 eV higher.", "Some polarisation reaches 1 per μm at 0.84 eV, and at 1.09 eV all of them do, a spread of 0.26 eV. The first polarisation lies nearly perpendicular to the bc plane and the last along c, 86° apart.", "Up to 8 eV, the mean ε₂, smoothed by 0.1 eV, has a peak of 31 at 2.1 eV.", "Light of 589 nm lies above the direct gap, so the index there is the real part of a complex one, which we haven't tested and which can change fast with the wavelength. The mean index doesn't rise from 656 nm to 486, where it is 5.36 and 3.50, so it has no Abbe number.", "Sunlight (AM1.5G) offers 56.3 mA/cm² above the band gap of 0.77 eV, of which a film 500 nm thick on a mirror, with no reflection at its front, absorbs 52.1 by direct transitions. With only the radiative loss of a perfect absorber with that gap, a film's efficiency would be 23.4%."]}, "run_times": {"this_property": ["HSE06 single point with band energies (12 atoms, 70 k-points, bands at 11 k-points): 51 s on 16 vCPUs (AMD EPYC).", "HSE06 single point (12 atoms, 70 k-points): 29 s on 16 vCPUs (AMD EPYC).", "r²SCAN single point with independent-particle optics (12 atoms, 120 k-points, 150 bands, k·p interpolation between the k-points): 97 s on 4 vCPUs (AMD EPYC).", "r²SCAN single point with independent-particle optics (12 atoms, 120 k-points, 1 k-point for the optics, 19 empty bands): 49 s on 4 vCPUs (AMD EPYC).", "Together these used 31 vCPU-minutes."]}}